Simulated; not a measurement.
{"formula": "Ba2AuIn3Ga4", "space_group": "P-4m2", "property": "optical response and colour of a metal", "method": {"name": "r²SCAN", "program": "dft", "known_error": "In our tests on 21 metals, its reflectance near 633 nm missed the measured one by 4 percentage points in the median, but by 19 to 28 in copper, TiN and AuAl₂, and in an earlier test by 38 in VN."}, "notes": ["The spectrum is that of independent particles, without local fields or spin–orbit coupling. The free electrons' damping isn't calculated, but taken as 0.1 eV. The transitions between bands are smeared by 0.1 eV, and their lifetimes, which would smooth peaks and dips, are left out.", "A reflectance is a flat surface's at normal incidence, and the colour is that of its mirror reflection in daylight. They and ε are means over polarisations. The film is free-standing and has that mean ε, and the sunlight is AM1.5G. The sphere is far smaller than the wavelength, and a value for a range is a mean over photon energy.", "The lowest plasmon is taken as the first energy at which ε₁ rises through zero with an ε₂ under 2, or under 5 if that zero is sharp. The strongest peak of energy loss can lie far higher. Over 8 eV ε₁ often grazes zero, so the plasmon can be many eV wide, and another zero could have counted. Its energy hasn't been tested against measurement."], "structure": {"cell": {"a": 4.732, "c": 11.31}, "sites": [["Ba", "2g", 0, 0.5, 0.2472], ["Au", "1a", 0, 0, 0], ["In", "1b", 0.5, 0.5, 0], ["In", "2g", 0, 0.5, 0.6319], ["Ga", "1c", 0.5, 0.5, 0.5], ["Ga", "1d", 0, 0, 0.5], ["Ga", "2g", 0, 0.5, 0.8763]], "relaxed_in": "r²SCAN", "starting_structure": "a calculated one from the Alexandria database"}, "values": {"unscreened_plasma_energy_of_free_electrons_eV": 4.38, "least_unscreened_plasma_energy_over_polarisations_eV": 2.95, "polarisation_of_plasmon_and_onset": "across c", "lowest_plasmon_eV": 11.13, "interband_onset_eV": null, "reflectance_percent": {"450 nm": 56, "550 nm": 59, "633 nm": 59, "650 nm": 59}, "permittivity_at_633_nm": {"ε1": -3.6, "ε2": 23}, "interband_ε2": {"0.5 eV": 66, "0.75 eV": 35, "1 eV": 24, "1.25 eV": 19, "1.5 eV": 25, "2 eV": 23, "3 eV": 15, "5 eV": 5.1}, "plasmonic_quality_−ε1/ε2_at_633_nm": 0.15, "colour_CIELAB": {"L*": 81, "a*": 0, "b*": 2, "C*": 2}, "sunlight_absorbed_by_an_opaque_piece_percent": 38, "daylight_through_a_10_nm_film_percent": 22, "width_of_hyperbolic_range_eV": 0.0, "absorption_of_a_small_sphere_in_water_um2_per_um3": {"400 to 700 nm": 15, "700 to 1350 nm": 5.9}, "mean_interband_ε2_from_800_to_2500_nm": 30}, "ground_state": {"method": "r²SCAN", "program": "dft", "energy_above_hull_meV_per_atom": 62, "magnetic_order": "none"}, "notes_on_the_results": {"notes": ["The free electrons' plasma energy is 4.38 eV (4.9 across c and 2.9 along c). The plasmon is given for light polarised across c, where the crystal conducts best. With the transitions between bands, the lowest plasmon lies at 11.13 eV, where that polarisation's ε₁ rises through zero and ε₂, with the free electrons' part, is 0.51.", "For light polarised across c, the ε₂ of the transitions between bands is already over 1 at 0.3 eV, the lowest energy that is looked at, so no onset is given. A clear window, in which it stays under 1 just above the plasmon, is looked for only where the plasmon lies under 5 eV.", "At 633 nm, by axis, ε is −6.1 + 24i across c and 1.5 + 21i along c. Depending on the polarisation, it reflects 62% across c and 53% along c, a contrast of 8 points by the unrounded values.", "The absorption of a small sphere of it in water has no strong, clear peak between 0.5 and 5 eV, but rises to 105 μm² per μm³ by 5 eV. The sphere's plasmon needs ε₁ near −3.5 and a small ε₂.", "From 1.28 eV to 2.08 eV, ε₁ is negative for one polarisation and positive for another. But to count as hyperbolic it has to be larger in size than ε₂ in both, and no such range is 0.05 eV wide. Within that stretch it comes nearest at 1.55 eV, where ε is −5.3 + 26i across c and 5.0 + 23i along c."]}, "run_times": {"this_property": ["r²SCAN single point with independent-particle optics (10 atoms, 256 k-points, 128-point k-mesh for the optics, 147 bands, k·p interpolation between the k-points): 1.8 min on 4 vCPUs (AMD EPYC)."]}}